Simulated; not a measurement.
{"formula": "K2PdS2", "space_group": "Immm", "property": "relaxed structure and formation energy", "method": {"name": "r²SCAN", "program": "dft", "known_error": "On compounds other than oxides and halides in our tests, it missed measured formation enthalpies by 0.06 eV per atom and volumes by 1.6% on average. Its competing phases and elements may have used any of our builds. Put on one zero, their energies agreed within 0.13 meV per atom in nine of ten, but about one magnetic run in fifty ended in another state."}, "notes": ["A learned potential took the relaxation's first steps, and DFT finished it. No distortion of lower symmetry was looked for, except any that an order of spins or orbitals brings, so the crystal may be unstable against one.", "The hull is built from a list of measured and predicted phases of these elements, in the same method. Most of those were relaxed by a learned potential and then loosely by DFT, which in a few left the potential's cell as it was.", "In our tests the cohesive energies of 22 transition metals missed by 0.4 eV per atom on average, and a compound carries its elements' errors in proportion.", "The gap in r²SCAN is typically 20 to 30% too narrow, by our tests."], "caution": "Some of these results are doubtful; see the notes after them.", "structure": {"cell": {"a": 3.614, "b": 7.143, "c": 9.363}, "sites": [["K", "4i", 0, 0, 0.3085], ["Pd", "2b", 0, 0.5, 0.5], ["S", "4g", 0, 0.2172, 0]], "relaxed_in": "r²SCAN", "before_relaxation": {"source": "a calculated one from the Materials Project", "space_group": "Immm", "cell": {"a": 3.613, "b": 7.138, "c": 9.386}, "sites": [["K", "4i", 0, 0, 0.3084], ["Pd", "2b", 0, 0.5, 0.5], ["S", "4g", 0, 0.2172, 0]]}}, "values": {"formation_energy_eV_per_atom": -1.081, "energy_above_hull_meV_per_atom": 0, "cohesive_energy_eV_per_atom": 3.42, "band_gap_eV": 1.3, "gap_is_direct": false, "least_direct_gap_eV": 1.84, "density_g_per_cm3": 3.42, "volume_Å3_per_atom": 24.17, "magnetic_order": "none", "dimensions_of_bonding": 3, "is_polar": false, "nearest_neighbours_Å": {"Pd–S": 2.38, "K–S": 3.25}, "neighbours": {"K": "6 S (4 at 3.25 and 2 at 3.28 Å)", "Pd": "4 S at 2.38 Å [PdS₄ square, angles 81 to 99°]", "S": "2 Pd at 2.38 Å (99° apart) and 6 K (4 at 3.25 and 2 at 3.28 Å)"}, "shortest_distances_of_other_pairs_Å": {"K–Pd": 3.41, "K–K": 3.59, "Pd–Pd": 3.61}, "lowest_mixture_of_other_formulas": [{"formula": "K2Pd3S4", "space_group": "Fddd", "share_of_atoms": 0.6, "formation_energy_eV_per_atom": -0.841, "structure_is_from": "the Materials Project"}, {"formula": "K2S", "space_group": "Fm-3m", "share_of_atoms": 0.4, "formation_energy_eV_per_atom": -1.264, "structure_is_from": "the Materials Project"}], "energy_above_that_mixture_meV_per_atom": -71}, "notes_on_the_results": {"notes": ["Through its 4 S, Pd shares edges with 2 Pd. That count leaves out K.", "The formation energy is relative to bcc K, fcc Pd (ferromagnetic in r²SCAN, unlike the real metal; the moments lower that metal by about 10 meV per Pd atom) and orthorhombic S₈.", "Learned potentials relaxed some other structures of this formula and put them higher, and DFT didn't calculate them, so one may still be lower. The nearest is in space group Cmc2_1, and is estimated to lie about 20 meV per atom higher.", "The relaxed crystal is itself among the listed phases, one from the Materials Project, and the Materials Project or the COD lists a sample in its space group.", "No moments survive from a start with parallel spins.", "The band gap is indirect, from the zone-boundary point k = (0, 0, 1) to a point near k = (0.27, 0.51, 0). The least direct gap lies at the zone-boundary point k = (0.5, 0.5, 0.5). Here k is in the reciprocal axes of the conventional cell."]}, "run_times": {"relaxation_and_ground_state": ["r²SCAN single point, 2 runs (5 atoms): 4 s (320 k-points) and 6 s (80 k-points, spin-polarised) on 4 vCPUs.", "r²SCAN relaxation (5 atoms, 80 k-points, 5 steps): 6 s on 4 vCPUs (AMD EPYC 9R45).", "r²SCAN single point with band energies, 4 runs (5 atoms, 80 k-points): from 3 s (bands at 15 k-points) to 11 s (bands at 102 k-points) on 4 vCPUs, summing to 24 s.", "Together these used 2.7 vCPU-minutes."]}}